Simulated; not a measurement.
{"formula": "Mn4Ta2O9", "space_group": "P-3c1", "property": "electric field gradients and quadrupole couplings", "method": {"name": "r²SCAN+U (U = 1.7 eV on Mn)", "program": "dft", "known_error": "In our tests on 74 crystals, none a known magnet or with a U, 83 quadrupole couplings lay typically 10% from the measured ones, but small ones can be far off, and in four salts with nearly degenerate d orbitals Fe's Mössbauer splittings were mostly 1.6 to 3 times too large."}, "notes": ["The gradients are for atoms at rest. Vzz is the tensor's principal value of largest size. A coupling is the size of eQVzz/h, for the isotope's tabulated quadrupole moment Q (Stone, IAEA, INDC(NDS)-0833, 2021). A site's number counts its element's sites in the structure's order.", "Spin–orbit coupling is left out, which can move the gradients at and beside Ta. In our tests it moved some heavy elements' by next to nothing, and Bi's in Bi₂Se₃ by over half.", "The gradients are those of the magnetic state, whose order, uneven filling of the orbitals or slight distortion can give a site a gradient or an asymmetry that the structure's symmetry forbids. Where it makes a site's atoms differ, the largest is given. An NQR line leaves out the hyperfine field of that order, which would split it.", "The remaining notes are on the crystal's structure and ground state.", "In our tests on oxides of divalent Mn or Ni, the gap in r²SCAN with a U was mostly too narrow, by up to 1.8 eV.", "r²SCAN+U can choose the wrong magnetic order, or give one to a crystal that really has none."], "structure": {"cell": {"a": 5.324, "c": 14.351}, "sites": [["Mn", "4d", "1/3", "2/3", 0.0185], ["Mn", "4d", "1/3", "2/3", 0.3036], ["Ta", "4c", 0, 0, 0.1432], ["O", "6f", 0.2769, 0, 0.25], ["O", "12g", 0.0274, 0.3353, 0.9139]], "relaxed_in": "r²SCAN+U (U = 1.7 eV on Mn)", "starting_structure": "a calculated one from the Materials Project"}, "values": {"sites": {"Mn1": {"Vzz_1e21_V_per_m2": 1.03, "asymmetry": 0.0, "Vzz_axis": "along c", "isotope": "55Mn", "quadrupole_coupling_size_MHz": 8.19, "highest_NQR_line_MHz": 2.46}, "Mn2": {"Vzz_1e21_V_per_m2": 3.53, "asymmetry": 0.0, "Vzz_axis": "along c", "isotope": "55Mn", "quadrupole_coupling_size_MHz": 28.2, "highest_NQR_line_MHz": 8.45}, "Ta": {"Vzz_1e21_V_per_m2": 14.0, "asymmetry": 0.0, "isotope": "181Ta", "quadrupole_coupling_size_MHz": 1076, "highest_NQR_line_MHz": 231}, "O1": {"Vzz_1e21_V_per_m2": -2.87, "asymmetry": 0.26, "isotope": "17O", "quadrupole_coupling_size_MHz": 1.78, "highest_NQR_line_MHz": 0.526}, "O2": {"Vzz_1e21_V_per_m2": -2.25, "asymmetry": 0.6, "isotope": "17O", "quadrupole_coupling_size_MHz": 1.39, "highest_NQR_line_MHz": 0.393}}}, "ground_state": {"method": "r²SCAN+U", "program": "dft", "energy_above_hull_meV_per_atom": 0, "magnetic_order": "antiferromagnetic"}, "notes_on_the_results": {"notes": ["By Löwdin's projections, Mn1's d orbitals hold 5.21 electrons, and dxy + dx²−y² − (dxz + dyz)/2 − dz² is 0.00, with z along the axis of Vzz; Mn2's d orbitals hold 5.25 electrons, and dxy + dx²−y² − (dxz + dyz)/2 − dz² is +0.02, with z along the axis of Vzz. These counts move charge from anions to cations, so they compare only between sites with like neighbours, and to about 0.03 electron. A positive imbalance makes Vzz more positive, but uneven p orbitals, which aren't counted, often outweigh it."]}, "run_times": {"this_property": ["r²SCAN+U single point with electric field gradients (30 atoms, 144 k-points, spin-polarised): 41 s on 16 vCPUs (AMD EPYC).", "r²SCAN+U single point (30 atoms, 144 k-points, spin-polarised): 51 s on 16 vCPUs (AMD EPYC).", "Together these used 25 vCPU-minutes."]}}